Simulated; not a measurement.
{"formula": "MgRu2O8", "space_group": "P1", "property": "band gap", "method": {"name": "HSE06, without phonons or spin–orbit coupling", "program": "dft", "known_error": "In our one test on a magnet of a 4d or 5d metal HSE06's gap was about 2 eV wider than the measured one, and in 44 magnetic insulators of 3d metals it missed by 0.7 eV on average."}, "notes": ["The least direct gap is taken within one spin.", "An atomic sphere holds only a third to three quarters of a 4d or 5d ion's spin.", "Coordinates of k are in the reciprocal axes of the conventional cell.", "The remaining notes are on the crystal's structure and ground state.", "r²SCAN+rVV10 can choose the wrong magnetic order, or give one to a crystal that really has none."], "caution": "Some of these results are doubtful; see the notes after them.", "values": {"band_gap_eV": 0.58, "gap_type": "indirect", "valence_top_at": "zone-boundary point k = (0.5, 0.5, 0.5)", "conduction_bottom_at": "zone-boundary point k = (0, 0.5, 0.5)", "least_direct_gap_eV": 0.63, "least_direct_gap_at": "zone-boundary point k = (0.5, 0, 0)", "sizes_of_the_largest_moments_within_atomic_spheres_μB": {"Ru": 0.79, "O": 0.24}}, "structure": {"cell": {"a": 5.471, "b": 5.574, "c": 6.873, "alpha": 70.9, "beta": 72.42, "gamma": 67.31}, "sites": [["Mg", "1a", 0, 0, 0], ["Ru", "1a", 0.3112, 0.2655, 0.4913], ["Ru", "1a", 0.6865, 0.6615, 0.0789], ["O", "1a", 0.0498, 0.2632, 0.7068], ["O", "1a", 0.2395, 0.1875, 0.3024], ["O", "1a", 0.3554, 0.5736, 0.4053], ["O", "1a", 0.3842, 0.8596, -0.0062], ["O", "1a", 0.5913, 1.0347, 0.5695], ["O", "1a", 0.7882, 0.7722, 0.2443], ["O", "1a", 0.773, 0.314, 0.1177], ["O", "1a", 0.9264, 0.7649, 0.8604]], "relaxed_in": "r²SCAN+rVV10", "starting_structure": "a calculated one from the Materials Project"}, "ground_state": {"method": "r²SCAN+rVV10", "program": "dft", "energy_above_hull_meV_per_atom": 245, "band_gap_eV": 0.15, "magnetic_order": "ferromagnetic", "kind_of_order_is_decided_in_this_method": false}, "notes_on_the_results": {"notes": ["Both edges belong to the majority spin.", "HSE06 can hold up moments and open a false gap in a compound of a 4d or 5d metal that is really a metal, as many ruthenates and molybdates are.", "The remaining notes are on the crystal's structure and ground state.", "The crystal's relaxation moved far from the starting structure.", "The crystal's strongest bonds, judged by their lengths, formed layers before its relaxation, and now form a three-dimensional network.", "Started from a learned potential's guess instead, DFT relaxes the crystal into another form, with space group P1 and 13.56 Å³ per atom, which is 43 meV per atom lower.", "Another structure of this formula, one from the Materials Project in space group C2/m, lies 84 meV per atom below the crystal.", "The ground state leaves out spin–orbit coupling, which is strong on Ru, and can change or remove the moments, and with them the order and any gap."]}, "run_times": {"this_property": ["HSE06 single point with band energies, 2 runs (11 atoms, 48 k-points, spin-polarised): 49 s (bands at 6 k-points) and 63 s (bands at 7 k-points) on 16 vCPUs (AMD EPYC).", "PBEsol+U single point, 4 runs (11 atoms, 18 k-points, spin-polarised): 6 to 9 s each on 4 vCPUs (AMD EPYC), summing to 31 s.", "PBEsol+U search for the lowest filling of the orbitals (11 atoms, 18 k-points, spin-polarised, light settings): 56 s on 4 vCPUs (AMD EPYC).", "HSE06 single point with band energies (11 atoms, 48 k-points, bands at 6 k-points, spin-polarised): 2.8 min on 16 vCPUs (AMD EPYC).", "Together these used 81 vCPU-minutes."]}}